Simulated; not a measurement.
{"property": "formation energy and charge levels of a defect in a 2D semiconductor or insulator", "host": "monolayer GeSe (puckered)", "formula": "GeSe", "defect": "Se on a site of Ge", "symbol": "Se_Ge", "series": ["Atoms on a site of Ge, in monolayer GeSe, with what is put in changing", "Monolayers with Se on the site of a cation, with the host changing"], "method": "Plane-wave PAW DFT in our DFT code, on a free-standing monolayer that repeats only in its plane, with no symmetry and no vibrations. r²SCAN+rVV10 made 90 rough relaxations in a cell of 48 sites at one k-point, from different sites, remade bonds, random moves and net spins, and from the lowest neutral shapes among 120 relaxations in the learned potential PET-MAD and in another. r²SCAN+rVV10 relaxed the lowest few at each charge in the main cell of 100 sites at Γ, and HSE06, which has no dispersion here, relaxed the lowest few of those, and each charge's shape at the next. r²SCAN+rVV10 also tried HSE06's lowest. rev-vdW-DF2 relaxed only r²SCAN+rVV10's lowest, or failing that HSE06's. Each of these three functionals has its own lattice, which is held. Forces were brought under 0.025 eV/Å. The charges from −2 to +2 were tried. The screened hybrid is a single point on HSE06's structure. It is r²SCAN with a share of exact exchange that follows the sheet's calculated screening, from 8% at short range to 100% at long range. Spin–orbit coupling is only in the values that name it, which are single points with any moment along the normal. Each listed charge's lowest state in the main cell was tested by our DFT code's search for lower electronic states. A charged cell is corrected to a lone defect by our own form of the dielectric-slab correction (after Komsa and others, Phys. Rev. X 4, 031044), with r²SCAN+rVV10's static polarisabilities and the far atoms' potentials.", "lab_check_and_known_error": "This kind missed its lab check for levels, sites and ionisation energies, and passed it for the type of doping. The levels were measured by tunnelling in Mo and W dichalcogenides on substrates, while these sheets are free, and are themselves uncertain by 0.1 to 0.35 eV. With spin–orbit shifts added, HSE06's one-electron levels missed 21 measured depths by 0.30 eV on average (14% of the gap, against a mark of 10%), mostly by being shallower, and ordered 87% of clearly different pairs rightly. Its charge transition levels missed 12 by 0.29 eV (15%), the screened hybrid's by 0.27 (14%), and both ordered only 55% rightly. HSE06 had the measured type of doping in 24 of 26 cases, and the site, shape or spin in 10 of 14, some of them measured on thicker crystals, and two hosts' ionisation energies missed by 3% on average. Before doubtful measurements were set aside those were 25 of 29, 10 of 15 and, for three hosts, 6%. No formation energy was checked against a measurement. In r²SCAN+rVV10, and mostly in Mo and W dichalcogenides, a cell about twice as large moved formation energies and levels by 0.02 eV on average (under 1% of the mean energy or gap), though a shallow carrier's can move by 0.2. In that functional VASP repeated 49 formation energies to 0.02 eV on average (0.7% of their mean size), and 99 levels to under 0.01 eV (0.3% of the gap). In 59 cases from across this kind, a search with three times the starts found an HSE06 state that was over 0.1 eV lower (4% of a typical gap) at 10 of 195 charges, by up to 0.85 eV, though at none in a Mo or W dichalcogenide.", "definitions": "A defect counts as named while its guests stay near their sites and no other atom leaves its own by most of a bond. Other defects of the same atoms, such as swaps, weren't searched in full. Charge transition levels are thermodynamic, between the lowest shapes and spins found at each charge, and include the weakly screened energy of charging a sheet in vacuum. Of the band gaps, only the screened hybrid's and G₀W₀'s have that energy too, so a level just beyond another method's edge (a negative depth) can be inside a free sheet's gap. The screened hybrid's depths can be a few tenths of an eV too large, as its gap is mostly wider than G₀W₀'s and lacks spin–orbit coupling. A substrate or a dielectric would narrow the gap, and make donors and acceptors shallower. A carrier spreads over the cell if its mean weight on the outer half of the atoms is over 60% of that on all. A charge that is only such a carrier isn't counted, and a method that doesn't hold a charge has no value for its levels. A defect that is positive at mid-gap acts as a donor, and one that is negative as an acceptor, while a neutral one may still be a deep trap. There two charges are given where a level lies within 0.1 eV, and a neutral defect's spread carrier counts as given up. The screening length is 2π times the in-plane polarisability. One-electron levels are Kohn–Sham eigenvalues above that method's valence band, aligned by the far atoms with no charge correction. They're among the ten bands on either side of the last filled one, less those that spread over the cell. Without spin or spin–orbit coupling each holds two electrons. HSE06's solid reservoirs have r²SCAN+rVV10's cells, which are scaled to its own minimum unless they hold layers, chains or molecules. In a limit that is rich in one of the host's elements, the monolayer sets the other's, and no further compound is considered. A method in which the monolayer is unstable against its elements has no such limits. Heights count from the bent sheet, and nearest atoms are in Å from the defect's middle, with z along the normal. Moments are Hirshfeld's. A small v is a vacancy.", "notes": ["In HSE06 and r²SCAN+rVV10 neutral Se_Ge is metastable, since the same atoms are lower as another defect, which is described at the end. No barrier between them was calculated, and no other neutral value is of that form.", "Se_Ge(+1) is counted, in r²SCAN+rVV10 and the runs that start from it, with another shape. There: One Se lies 0.34 Å outwards and 0.30 Å sideways from a site of Ge, with 2 Se at 2.39 Å. From it, that site's other neighbours are 1 Se at 3.49 Å. The sheet bends by 0.2 Å across the cell.", "Se_Ge(-2) bends or strains the whole cell, so its energy depends on the cell's size.", "Se_Ge(-2) fits the model of its charge poorly, so its correction is less sure.", "In the screened hybrid the charge +2 is stable over less than 0.15 eV, which is within the method's error.", "In HSE06 the charge -1 is stable over less than 0.15 eV, which is within the method's error."], "host_values": {"lattice_constants_Å": {"HSE06": [3.798, 4.605], "r²SCAN+rVV10": [3.765, 4.633], "rev-vdW-DF2": [3.96, 4.285]}, "bonds_in_HSE06_Å": {"Ge–Se": [2.52, 2.57]}, "band_gap_eV": {"HSE06": 1.91, "screened hybrid": 2.65, "r²SCAN+rVV10": 1.61, "rev-vdW-DF2": 1.19, "r²SCAN+rVV10 with spin–orbit coupling": 1.57, "G₀W₀ from r²SCAN, on HSE06's structure": 2.65}, "valence_band_from_the_vacuum_eV": {"HSE06": -5.12, "screened hybrid": -5.51, "r²SCAN+rVV10": -4.99, "rev-vdW-DF2": -4.71, "r²SCAN+rVV10 with spin–orbit coupling": -4.97}, "static_screening_length_in_r²SCAN+rVV10_Å": 46.0, "carriers_trapped_by_the_perfect_sheet": {"about": "In the same cells and methods, the sheet with no defect was searched for a pair of holes or of electrons that traps itself, from joined atoms and broken bonds, and in HSE06 for a single carrier, from a few distortions. A positive depth means that they are lower trapped than in the band, and a negative one that the state is metastable. No barrier to trapping was calculated, and none of this was checked against a measurement.", "states": [{"carriers": "an electron", "structure_in_HSE06": "No bond is made or broken. The largest moment is 0.23 μB, on Ge.", "transition": "(0/-1)", "below_the_conduction_band_eV": {"HSE06": -0.34, "screened hybrid": 0.04}}, {"carriers": "two electrons", "structure_in_HSE06": "Of the host's atoms, these have drawn together: Ge–Ge from 3.94 to 2.61 Å, Ge–Se from 3.45 to 2.61 Å and Ge–Se from 3.45 to 2.74 Å. Of the host's atoms, these have drawn apart: Ge–Se from 2.57 to 3.12 Å, Ge–Se from 2.57 to 3.16 Å and Ge–Se from 2.57 to 3.47 Å. The sheet bends by 0.3 Å across the cell.", "transition": "(0/-2)", "below_the_conduction_band_eV": {"HSE06": -0.17, "screened hybrid": 0.22, "r²SCAN+rVV10": -0.33}}]}, "formation_energy_eV_per_formula_unit": {"HSE06": -0.36, "r²SCAN+rVV10": -0.17, "rev-vdW-DF2": -0.29}}, "formation_energy_when_neutral_eV": {"caution": "Some of these results are doubtful; see the notes after them.", "from solid Se (P3_121) and diamond-structure Ge": {"HSE06": 1.18, "r²SCAN+rVV10": 1.18, "rev-vdW-DF2": 1.33}, "Ge-rich": {"HSE06": 1.54, "r²SCAN+rVV10": 1.35, "rev-vdW-DF2": 1.63}, "Se-rich": {"HSE06": 0.82, "r²SCAN+rVV10": 1.02, "rev-vdW-DF2": 1.04}, "notes_on_the_results": {"caution": ["At the charge 0 the same atoms were 0.7 eV lower as another defect, in HSE06, which isn't counted."]}}, "charge_with_the_Fermi_level_at_mid_gap": {"HSE06": "0 or -1", "screened hybrid": "0 or -1", "r²SCAN+rVV10": "0 or -1", "rev-vdW-DF2": "-1"}, "charges_stable_within_the_gap": {"HSE06": [0, -1, -2], "screened hybrid": [2, 1, 0, -1, -2]}, "charge_transition_levels": [{"transition": "(+2/+1)", "caution": "Some of these results are doubtful; see the notes after them.", "from_the_vacuum_eV": {"HSE06": -5.36, "screened hybrid": -5.51, "r²SCAN+rVV10": -5.56, "r²SCAN+rVV10 with spin–orbit coupling": -5.57}, "above_the_valence_band_eV": {"HSE06": -0.25, "screened hybrid": 0.01, "r²SCAN+rVV10": -0.57, "r²SCAN+rVV10 with spin–orbit coupling": -0.6}, "below_the_conduction_band_eV": {"HSE06": 2.15, "screened hybrid": 2.65, "r²SCAN+rVV10": 2.18, "r²SCAN+rVV10 with spin–orbit coupling": 2.17}, "notes_on_the_results": {"caution": ["At the charge +1, r²SCAN+rVV10 has another shape or spin than HSE06, and rev-vdW-DF2 starts from that."]}}, {"transition": "(+1/0)", "caution": "Some of these results are doubtful; see the notes after them.", "from_the_vacuum_eV": {"HSE06": -5.2, "screened hybrid": -5.22, "r²SCAN+rVV10": -5.22, "r²SCAN+rVV10 with spin–orbit coupling": -5.21}, "above_the_valence_band_eV": {"HSE06": -0.09, "screened hybrid": 0.3, "r²SCAN+rVV10": -0.23, "r²SCAN+rVV10 with spin–orbit coupling": -0.24}, "below_the_conduction_band_eV": {"HSE06": 1.99, "screened hybrid": 2.36, "r²SCAN+rVV10": 1.84, "r²SCAN+rVV10 with spin–orbit coupling": 1.81}, "notes_on_the_results": {"caution": ["At the charge +1, r²SCAN+rVV10 has another shape or spin than HSE06, and rev-vdW-DF2 starts from that. At the charge 0 the same atoms were 0.7 eV lower as another defect, in HSE06, which isn't counted."]}}, {"transition": "(0/-1)", "caution": "Some of these results are doubtful; see the notes after them.", "from_the_vacuum_eV": {"HSE06": -4.12, "screened hybrid": -4.22, "r²SCAN+rVV10": -4.21, "rev-vdW-DF2": -4.34, "r²SCAN+rVV10 with spin–orbit coupling": -4.21}, "above_the_valence_band_eV": {"HSE06": 0.99, "screened hybrid": 1.29, "r²SCAN+rVV10": 0.78, "rev-vdW-DF2": 0.37, "r²SCAN+rVV10 with spin–orbit coupling": 0.76}, "below_the_conduction_band_eV": {"HSE06": 0.92, "screened hybrid": 1.36, "r²SCAN+rVV10": 0.82, "rev-vdW-DF2": 0.82, "r²SCAN+rVV10 with spin–orbit coupling": 0.81}, "notes_on_the_results": {"caution": ["In rev-vdW-DF2 a carrier spreads over the cell, unlike in HSE06. At the charge 0 the same atoms were 0.7 eV lower as another defect, in HSE06, which isn't counted."]}}, {"transition": "(-1/-2)", "caution": "Some of these results are doubtful; see the notes after them.", "from_the_vacuum_eV": {"HSE06": -3.98, "screened hybrid": -3.98, "r²SCAN+rVV10": -3.86, "rev-vdW-DF2": -3.79, "r²SCAN+rVV10 with spin–orbit coupling": -3.85}, "above_the_valence_band_eV": {"HSE06": 1.13, "screened hybrid": 1.54, "r²SCAN+rVV10": 1.13, "rev-vdW-DF2": 0.93, "r²SCAN+rVV10 with spin–orbit coupling": 1.11}, "below_the_conduction_band_eV": {"HSE06": 0.78, "screened hybrid": 1.12, "r²SCAN+rVV10": 0.48, "rev-vdW-DF2": 0.26, "r²SCAN+rVV10 with spin–orbit coupling": 0.45}, "notes_on_the_results": {"caution": ["In rev-vdW-DF2 a carrier spreads over the cell, unlike in HSE06."]}}], "agreement_of_the_methods": "HSE06, r²SCAN+rVV10 and rev-vdW-DF2 agree on the sign of the formation energy from the elements, and span 0.15 eV, or 11% of the largest. HSE06, screened hybrid, r²SCAN+rVV10 and rev-vdW-DF2 agree on its charge at mid-gap, though a level lies close to there. From the vacuum, the 3 functionals' (+2/+1) levels span 0.20 eV, or 10% of HSE06's gap. From the vacuum, the 3 functionals' (+1/0) levels span 0.02 eV, or 1% of HSE06's gap. From the vacuum, the 4 functionals' (0/-1) levels span 0.22 eV, or 12% of HSE06's gap. From the vacuum, the 4 functionals' (-1/-2) levels span 0.19 eV, or 10% of HSE06's gap.", "states": [{"charge": 2, "method": "HSE06", "net_spin_μB": 0, "structure": "One Se lies 0.45 Å outwards and 1.19 Å sideways from a site of Se, with 3 Ge at 2.40, 2.60 and 2.74 Å. One Se lies 0.38 Å inwards and 0.31 Å sideways from a site of Ge, with 2 Se at 2.37 Å. Those two sites are 2.58 Å apart. The sheet bends by 0.2 Å across the cell.", "Bader_charges_e": ["Se -0.60", "Se -0.01"], "one_electron_levels_in_the_gap_eV": {"HSE06": ["1.24: empty, 63% on Se, 37% on Ge", "1.67: empty, 56% on Se, 44% on Ge", "1.79: empty, 52% on Se, 48% on Ge"], "r²SCAN+rVV10 with spin–orbit coupling": ["0.74 (×2): empty", "1.15 (×2): empty", "1.34 (×2): empty"]}, "charge_correction_eV": 2.31, "nearest_atoms": ["Se -1.11 -1.11 1.49", "Se 1.51 1.27 0.85", "Ge -0.37 -0.66 -0.96", "Se 1.59 2.28 -1.29", "Se 3.43 -0.11 0.97", "Ge -2.16 -3.05 0.55", "Ge -2.42 1.29 1.35", "Ge 1.58 -3.02 1.22", "Se -0.37 4.40 1.18", "Se -4.42 -0.17 1.03", "Se 3.40 4.53 1.09", "Se -2.24 2.00 -1.06", "Se -2.33 -2.32 -1.69", "Ge 3.39 -0.79 -1.52", "Se -0.42 -4.67 0.97", "Ge 5.30 1.76 1.15", "Se 1.47 -2.45 -1.23", "Ge -0.48 3.88 -1.24"]}, {"charge": 1, "method": "HSE06", "net_spin_μB": 1, "structure": "One Se lies 0.43 Å inwards and 0.22 Å sideways from a site of Ge, with 2 Se at 2.35 Å. From it, that site's other neighbours are 1 Se at 3.37 Å. Of the host's atoms, these have drawn together: Ge–Se from 3.45 to 2.64 Å. The sheet bends by 0.1 Å across the cell.", "largest_moments_μB": ["Se 0.26", "Ge 0.20", "Se 0.18", "Se 0.05", "Se 0.05"], "Bader_charges_e": ["Se +0.01"], "one_electron_levels_in_the_gap_eV": {"HSE06": ["1.61: up, empty, 66% on Se, 34% on Ge", "0.75: down, empty, 67% on Se, 33% on Ge", "1.65: down, empty, 64% on Se, 36% on Ge"], "r²SCAN+rVV10 with spin–orbit coupling": ["0.20: empty", "1.20 (×2): empty"]}, "charge_correction_eV": 0.58, "nearest_atoms": ["Se 0.00 0.00 0.83", "Se 0.06 0.96 -1.32", "Se 1.87 -1.44 0.97", "Se -2.43 -2.22 1.56", "Ge -2.00 -2.10 -0.93", "Se -1.92 3.06 1.19", "Se 1.86 3.20 1.07", "Ge 1.78 -2.22 -1.48", "Ge 3.75 0.40 1.15", "Ge -2.07 2.49 -1.22", "Ge -3.96 -0.12 1.49"], "next_states_found": [{"higher_by_eV": {"HSE06": 0.09}, "net_spin_μB": 1, "structure": "One Se lies 0.34 Å outwards and 0.37 Å sideways from a site of Ge, with 2 Se at 2.37 Å. From it, that site's other neighbours are 1 Se at 3.49 Å. The sheet bends by 0.2 Å across the cell."}]}, {"charge": 0, "method": "HSE06", "net_spin_μB": 0, "structure": "One Se lies 0.88 Å inwards and 0.36 Å sideways from a site of Ge, with 2 Se at 2.37 and 2.40 Å. From it, that site's other neighbours are 1 Se at 3.05 Å. The sheet bends by 0.3 Å across the cell.", "Bader_charges_e": ["Se +0.03"], "one_electron_levels_in_the_gap_eV": {"HSE06": ["1.67: empty, 66% on Se, 34% on Ge"], "r²SCAN+rVV10 with spin–orbit coupling": ["1.24 (×2): empty", "1.46 (×2): empty"]}, "nearest_atoms": ["Se 0.00 0.00 0.30", "Se 1.99 -1.21 0.76", "Se 0.25 1.32 -1.69", "Ge -1.89 -2.00 -0.93", "Se -2.07 -1.86 1.56", "Se -1.75 3.23 1.04", "Ge 1.92 -2.16 -1.61", "Se 2.00 3.34 0.94", "Ge -1.95 2.70 -1.39", "Ge -3.73 0.05 1.48", "Ge 3.88 0.62 0.96"], "next_states_found": [{"higher_by_eV": {"HSE06": 0.12}, "net_spin_μB": 0, "structure": "One Se lies 0.51 Å outwards and 0.40 Å sideways from a site of Ge, with 2 Se at 2.37 Å. From it, that site's other neighbours are 1 Se at 3.63 Å. The sheet bends by 0.2 Å across the cell."}, {"higher_by_eV": {"HSE06": 0.38}, "net_spin_μB": 2, "structure": "One Se lies 1.11 Å inwards and 0.43 Å sideways from a site of Ge, with 1 Se at 2.35 Å and 2 Ge at 2.71 Å. From it, that site's other neighbours are 2 Se at 3.30 Å. Of the host's atoms, these have drawn together: Ge–Se from 3.45 to 2.67 Å (×2). The sheet bends by 0.2 Å across the cell."}]}, {"charge": -1, "method": "HSE06", "net_spin_μB": 1, "structure": "One Se lies 1.28 Å inwards and 0.41 Å sideways from a site of Ge, with 1 Se at 2.37 Å and 2 Ge at 2.79 Å. From it, that site's other neighbours are 2 Se at 3.09 Å. The sheet bends by 0.2 Å across the cell.", "largest_moments_μB": ["Se 0.26", "Se 0.15", "Se 0.15", "Se 0.06", "Se 0.06", "Ge 0.05"], "Bader_charges_e": ["Se -0.20"], "one_electron_levels_in_the_gap_eV": {"HSE06": ["0.04: up, filled, 72% on Se, 28% on Ge", "0.65: down, empty, 74% on Se, 26% on Ge"], "r²SCAN+rVV10 with spin–orbit coupling": ["0.13: filled", "0.46: empty"]}, "charge_correction_eV": 0.58, "nearest_atoms": ["Se 0.00 -0.21 -0.06", "Se 0.00 1.26 -1.91", "Ge -1.83 -2.05 -1.07", "Ge 1.83 -2.05 -1.07", "Se -2.12 -1.93 1.39", "Se 2.12 -1.93 1.39", "Se -1.87 3.09 0.94", "Se 1.87 3.09 0.94", "Ge 3.78 -0.01 1.30", "Ge -3.78 -0.01 1.30", "Se 0.00 -3.86 -1.16", "Ge -2.12 2.68 -1.50", "Ge 2.12 2.68 -1.50"], "next_states_found": [{"higher_by_eV": {"HSE06": 0.11}, "net_spin_μB": 1, "structure": "One Se lies 1.38 Å inwards and 0.33 Å sideways from a site of Ge, with 1 Se at 2.35 Å and 2 Ge at 2.69 Å. From it, that site's other neighbours are 2 Se at 3.29 Å. The sheet bends by 0.4 Å across the cell."}]}, {"charge": -2, "method": "HSE06", "net_spin_μB": 0, "structure": "One Se lies 1.35 Å inwards and 0.32 Å sideways from a site of Ge, with 1 Se at 2.35 Å and 2 Ge at 2.69 Å. From it, that site's other neighbours are 2 Se at 3.29 Å. The sheet bends by 0.3 Å across the cell.", "Bader_charges_e": ["Se -0.33"], "one_electron_levels_in_the_gap_eV": {"HSE06": ["0.02: filled, 70% on Se, 30% on Ge"], "r²SCAN+rVV10 with spin–orbit coupling": ["0.15 (×2): filled"]}, "charge_correction_eV": 2.23, "nearest_atoms": ["Se 0.00 -0.16 -0.09", "Se 0.00 1.22 -1.99", "Ge -1.77 -1.98 -0.92", "Ge 1.78 -1.99 -0.92", "Se -2.19 -2.02 1.52", "Se 2.19 -2.02 1.52", "Se -1.87 3.06 0.86", "Se 1.87 3.06 0.86", "Ge 3.80 -0.06 1.35", "Ge -3.80 -0.07 1.35", "Ge -2.15 2.61 -1.58", "Ge 2.15 2.62 -1.58", "Se 0.00 -3.86 -1.03"]}], "lowest_neutral_shapes_of_the_search": [{"method": "r²SCAN+rVV10, roughly, in the small cell", "above_the_lowest_eV": 0.0, "net_spin_μB": 0, "structure": "One Se lies 0.84 Å inwards and 0.47 Å sideways from a site of Ge, with 3 Se at 2.40, 2.54 and 2.85 Å. The sheet bends by 0.2 Å across the cell."}, {"method": "r²SCAN+rVV10, roughly, in the small cell", "above_the_lowest_eV": 0.06, "net_spin_μB": 0, "structure": "One Se lies 0.47 Å outwards and 0.42 Å sideways from a site of Ge, with 2 Se at 2.39 Å. From it, that site's other neighbours are 1 Se at 3.60 Å."}, {"method": "r²SCAN+rVV10, roughly, in the small cell", "above_the_lowest_eV": 0.5, "net_spin_μB": 2, "structure": "One Se lies 0.18 Å outwards and 0.40 Å sideways from a site of Ge, with 1 Se at 2.33 Å. From it, that site's other neighbours are 2 Se at 2.97 and 2.99 Å."}], "the_same_neutral_atoms_as_another_defect": {"lower_by_eV": {"HSE06": 0.66, "r²SCAN+rVV10": 0.59}, "method": "HSE06", "net_spin_μB": 0, "structure": "One Se lies 1.23 Å beyond the sheet's outer plane of atoms, bridging two atoms, with 1 Se at 2.37 Å and 1 Ge at 2.41 Å. A site of Ge is empty, and around it Se–Se is 3.55, 3.89 and 3.97 Å, against 3.79 Å in the perfect sheet. The sheet bends by 0.3 Å across the cell."}, "run_times": ["r²SCAN+rVV10 single point in our DFT code (48 atoms): 20 s on 4 vCPUs (AMD EPYC).", "r²SCAN+rVV10 rough relaxations of the search, up to eight in turn, in our DFT code, 18 runs (48 atoms): 95 to 1,289 s each on 4 vCPUs (AMD EPYC, Intel Xeon).", "relaxations with a learned potential, and not DFT (48 atoms): 3 s on one shared H100.", "relaxations with the learned potential PET-MAD, and not DFT (48 atoms): 109 s on 16 vCPUs (AMD EPYC).", "r²SCAN+rVV10 single point in our DFT code, 7 runs (100 atoms): 39 to 205 s each on 16 vCPUs (AMD EPYC, Intel Xeon).", "r²SCAN+rVV10 relaxation in our DFT code, 14 runs (100 atoms): 95 to 424 s each on 16 vCPUs (AMD EPYC, Intel Xeon).", "HSE06 single point in our DFT code (100 atoms): 10 s on one H200.", "HSE06 relaxation in our DFT code, 3 runs (100 atoms): 219 to 773 s each on 16 vCPUs (AMD EPYC, Intel Xeon).", "HSE06 relaxation in our DFT code, 18 runs (100 atoms): 14 to 33 s each on one H200.", "r²SCAN+rVV10 search for a lower electronic state in our DFT code, 7 runs (100 atoms): 172 to 269 s each on 16 vCPUs (AMD EPYC, Intel Xeon).", "HSE06 search for a lower electronic state in our DFT code, 5 runs (100 atoms): 27 to 35 s each on one H200.", "HSE06 search for a lower electronic state in our DFT code, 2 runs (100 atoms): 1,001 to 1,799 s each on 32 vCPUs (AMD EPYC, Intel Xeon).", "screened hybrid single point in our DFT code (100 atoms): 30 s on one H200.", "screened hybrid single point with a search for a lower electronic state in our DFT code (100 atoms): 45 s on one H100.", "rev-vdW-DF2 single point in our DFT code (100 atoms): 35 s on 16 vCPUs (AMD EPYC).", "rev-vdW-DF2 relaxation with a search for a lower electronic state in our DFT code, 5 runs (100 atoms): 135 to 404 s each on 16 vCPUs (AMD EPYC, Intel Xeon).", "r²SCAN+rVV10 spin–orbit single point in our DFT code (100 atoms): 13 s on one H200.", "r²SCAN+rVV10 spin–orbit single point with a search for a lower electronic state in our DFT code (100 atoms): 12 s on one H100.", "screened hybrid single point with a search for a lower electronic state in our DFT code, 4 runs (100 atoms): 47 to 100 s each on one H200.", "r²SCAN+rVV10 spin–orbit single point with a search for a lower electronic state in our DFT code, 4 runs (100 atoms): 11 to 36 s each on one H200."]}